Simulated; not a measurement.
{"title": "Co-reactant's ligand exchange, on hydroxylated wurtzite ZnO(0001), with 5.6 bridging OH per nm²: first SnI₄ binds at O–H and loses I as HI; and in this step H₂O replaces the grafted group's I with OH, releasing HI", "sort": "co-reactant's ligand exchange", "process": "Steps of this sort occur in a co-reactant's half-cycle of atomic layer deposition. These molecules and this surface are one of many combinations that were calculated for comparison, and need not be a working process.", "equation": "O–SnI₃* + H₂O → O–SnI₂(OH)* + HI", "notation": "A star marks what is bound to the surface. The atoms before a grafted atom count the surface's hydrogens that its ligands have taken, and it may be bonded to more.", "surface": "hydroxylated wurtzite ZnO(0001), with 5.6 bridging OH per nm², carrying the product of O–H* + SnI₄ → O–SnI₃* + HI. Its Sn atom is bonded to two O of the face's own. Beyond those equations, a proton has moved between the face's own groups, making an OH₂ bonded to one Zn", "molecules": ["SnI₄, tin tetraiodide", "H₂O, water", "HI, hydrogen iodide"], "series": [{"series": "on several surfaces: first SnI₄ binds at X–H and loses I as HI; and in this step H₂O replaces the grafted group's I with OH, releasing HI", "what_changes": "the surface", "here": "hydroxylated wurtzite ZnO(0001), with 5.6 bridging OH per nm²"}, {"series": "on hydroxylated wurtzite ZnO(0001), with 5.6 bridging OH per nm²: first SnL₄ binds at O–H and loses L as HL; and in this step H₂O replaces the grafted group's L with OH, releasing HL", "what_changes": "the ligand L", "here": "I"}], "method": {"slab": "The slab was cut from the bulk crystal, with 4 bilayers, of which the lowest 2 are held. It has one OH for every two top Zn, at places that were sought with the learned potential PET-MAD and ranked in r²SCAN+rVV10. Its back has H on half of the O, which fills its bands. The cell has r²SCAN+rVV10's own lattice constants. The slab is undoped, so the field of the crystal's spontaneous polarisation isn't screened by carriers. For this record DFT relaxed all but the 54 held atoms of the slab's 117 (SnZn₄₈H₁₁O₅₄I₃), in a periodic cell of 11.17 by 11.17 Å at 120° (1.08 nm²) that is 32.5 Å high.", "dft": "Plane-wave PAW DFT in our DFT code, with a cutoff of 540 eV (around which the plane waves fade out), the Γ point alone, Gaussian smearing of 0.01 eV and a dipole correction. Each gas is one molecule in a box, at the same cutoff. Structures were converged on r²SCAN+rVV10's own forces, to 0.03 eV/Å unless a doubt says otherwise, by our optimiser, in which a learned potential only chooses the next point. Each energy is then a single point with a search for lower electronic states, magnetic ones included. The values in HSE06-D3(BJ), rev-vdW-DF2, RPBE and ωB97M-V are such single points on r²SCAN+rVV10's structures, and not those methods' own minima or saddles. RPBE has no dispersion term, so can put a state that dispersion binds, as it does a large adsorbed molecule, far too high.", "search": "Paths were searched with the potential PET-MAD (PET-MAD-S 1.6, learned from r²SCAN without spin), with D3(BJ) added. From 7 choices of reacting atoms it relaxed 273 poses with the bonds half made, tried to climb from 52 of them to saddles, and drove the bonds from 20 other starts, and found 22 paths, repeats included. The choices were of these sorts: at the grafted Sn, with the molecule's hydrogen going straight to the I; at the grafted Sn, with the molecule's proton passed on by an OH bonded to three Zn; at the grafted Sn, with the molecule's proton passed on by an OH₂ bonded to one Zn. A second learned potential made 117 further searches for saddles and relaxed 200 poses of the adsorbed gas. 6 of the lowest paths were then tried in DFT. The record gives one that runs downhill from the gas if there is one, and otherwise the lowest, preferring those without side reactions. Each saddle has a negative curvature in DFT, and was followed down on both sides. A lower path, or another reaction altogether, may exist. Any barrier between the gas and the path's start wasn't searched for in DFT.", "zero_point_terms": "They are harmonic, from the vibrations of 13 atoms at and around the reacting bonds, with all the others held. Each is for r²SCAN+rVV10's own states, and needn't suit a method whose value is between others.", "warnings": "The optimiser's points go through the program's interface for dynamics, which can warn of a trajectory's energy whenever the search jumps to an unrelated structure. A real change of electronic state at a given structure shows against its single point, and is then listed as a doubt."}, "known_errors": ["This sort of step missed our check against measurements. Against 4 measured apparent activation energies, of silanes with silica's OH and of water with Al–CH₃, with zero-point terms added, r²SCAN+rVV10 was off by 0.27 eV on average (31% of their mean size), and too low in 2. On the same structures the error was 0.26 eV (30%) in HSE06-D3(BJ), 0.28 eV (33%) in rev-vdW-DF2, 0.48 eV (56%) in RPBE. Of 5 differences over 0.3 eV between those cases, r²SCAN+rVV10 had the right sign in 3, and was off by 0.45 eV (55%) on average. One reference was measured in supercritical CO₂, and one is our slope through two measured rates. No barrier of a metal precursor, or on a nitride, was checked. As a rough test of energies, one molecule's ligand exchanges in r²SCAN+rVV10 released this share of a whole cycle's measured heat, which includes the film's condensation: 72% for Al₂O₃.", "In 97 random steps of this kind, searched with one potential, a second search with twice the tries found a path more than 0.1 eV lower, or one with no barrier, in 16, where barriers averaged 0.9 eV. Three slower ones hadn't ended, and neither search can find a mechanism that wasn't among its routes.", "On our structures, mostly of non-metals, VASP's single points repeated 133 of r²SCAN+rVV10's barriers to 0.008 eV on average (1% of their mean size), and 159 reaction energies to 0.012 eV (1%). A finer k-mesh moved such values by under 0.01 eV on average (under 1%), and by 0.17 eV at most.", "Energies are electronic ones, extrapolated to no smearing, with no zero-point, thermal or entropy terms and no spin–orbit coupling. They hold for this slab and coverage, and the slab's size wasn't varied for this case."], "doubts": ["Some of these results are doubtful; see the notes after them."], "reacting_bonds": {"site_and_mechanism": "at the grafted Sn, with the molecule's hydrogen going straight to the I", "bonds_to_form": ["H119–I115", "Sn114–O118"], "bonds_to_break": ["O118–H119"], "bonds_free_to_break_or_stay": ["Zn97–I115", "Sn114–I115"]}, "outcome": "Two saddles were found on the path. The path's largest rise is from the adsorbed complex to the products apart.", "values": [{"quantity": "barrier"}, {"quantity": "saddle's energy from the gas"}, {"quantity": "reverse barrier, with further reactions"}, {"quantity": "largest rise, with further reactions", "definition": "Each method's own largest rise from one state to a later one, between the reactants and the products, among the states that it calculated. In r²SCAN+rVV10 it's from the adsorbed complex to the products apart. It isn't that of the equation as written, since other bonds have changed too (in the surface after the step, Sn114–I117 parted).", "eV": {"r²SCAN+rVV10": 2.09, "HSE06-D3(BJ)": 2.19, "rev-vdW-DF2": 1.87, "RPBE": 1.77, "ωB97M-V": 2.01}, "agreement": "The slab's 4 methods with dispersion span 0.32 eV, or 15% of r²SCAN+rVV10's value.", "zero_point_term_to_add_eV": {"r²SCAN+rVV10": -0.21}}, {"quantity": "adsorption energy", "definition": "The energy of the adsorbed complex less that of the reactants apart. It's negative where the gas binds. The value includes a change of the surface's own, in which Zn95–O107 parted. Only places near the reacting sites were searched.", "eV": {"r²SCAN+rVV10": -1.37, "HSE06-D3(BJ)": -1.28, "rev-vdW-DF2": -1.2, "RPBE": -0.65, "ωB97M-V": -1.31}, "agreement": "The slab's 4 methods with dispersion agree on the sign, and span 0.17 eV, or 12% of r²SCAN+rVV10's value. RPBE, without dispersion, has the same sign as r²SCAN+rVV10.", "zero_point_term_to_add_eV": {"r²SCAN+rVV10": 0.11}}, {"quantity": "reaction energy, with further reactions", "definition": "The energy of the products apart less that of the reactants apart. It's negative where the step releases energy. The surface after was relaxed from this path's end, and may not be in its lowest form. It isn't that of the equation as written, since other bonds have changed too (in the surface after the step, Sn114–I117 parted).", "eV": {"r²SCAN+rVV10": 0.72, "HSE06-D3(BJ)": 0.91, "rev-vdW-DF2": 0.67, "RPBE": 0.45, "ωB97M-V": 0.7}, "agreement": "The slab's 4 methods with dispersion agree on the sign, and span 0.24 eV, or 33% of r²SCAN+rVV10's value. RPBE, without dispersion, has the same sign as r²SCAN+rVV10.", "zero_point_term_to_add_eV": {"r²SCAN+rVV10": -0.1}}, {"quantity": "reaction energy to the lowest product found", "definition": "The same equation's energy, to the lowest product of a separate search over sites and conformers, which a learned potential proposed and DFT relaxed. No path to that product was calculated. This case's series take this value. Its route or site, before it relaxed: at the grafted Sn, with the molecule's hydrogen going straight to the I. In it Sn114 is bonded to O103, O106, O118, I115 and I117; O118 is bonded to H120 and Sn114.", "eV": {"r²SCAN+rVV10": 0.96, "HSE06-D3(BJ)": 1.1, "rev-vdW-DF2": 0.94, "RPBE": 0.9, "ωB97M-V": 0.96}, "agreement": "The slab's 4 methods with dispersion agree on the sign, and span 0.16 eV, or 17% of r²SCAN+rVV10's value. RPBE, without dispersion, has the same sign as r²SCAN+rVV10."}, {"quantity": "reaction energy before anything leaves, with further reactions", "definition": "The energy of the path's end less that of the reactants apart. It isn't that of the equation as written, since other bonds have changed too (in the path's end, Sn114–I117 parted).", "eV": {"r²SCAN+rVV10": 0.34, "HSE06-D3(BJ)": 0.42, "rev-vdW-DF2": 0.32, "RPBE": 0.48, "ωB97M-V": 0.32}, "agreement": "The slab's 4 methods with dispersion agree on the sign, and span 0.10 eV, or 29% of r²SCAN+rVV10's value. RPBE, without dispersion, has the same sign as r²SCAN+rVV10.", "zero_point_term_to_add_eV": {"r²SCAN+rVV10": -0.06}}, {"quantity": "desorption energy of what leaves, with further reactions", "definition": "The energy of the products apart less that of the path's end. It includes the surface's relaxation afterwards, and no barrier to it was searched for. It isn't that of the equation as written, since other bonds have changed too (in the surface after the step, Sn114–I117 parted; in the path's end, Sn114–I117 parted).", "eV": {"r²SCAN+rVV10": 0.38, "HSE06-D3(BJ)": 0.49, "rev-vdW-DF2": 0.34, "RPBE": -0.03, "ωB97M-V": 0.38}, "agreement": "The slab's 4 methods with dispersion agree on the sign, and span 0.15 eV, or 39% of r²SCAN+rVV10's value.", "zero_point_term_to_add_eV": {"r²SCAN+rVV10": -0.04}}], "notes": ["Where two minima follow each other on the path, the saddle between them wasn't located. They can differ in conformation or in bonding.", "The first search's path had its top at +0.61 eV from the reactants apart in r²SCAN+rVV10, and a saddle at which none of the step's bonds was clearly changing. So the search was repeated from another seed. That gave a path whose saddles and end reach +1.49 eV, and whose last energy, with any further reactions, is +1.31 eV. It was less sound or not clearly better, so this record gives the first. The first's last energy is +0.72 eV."], "states": {"about": "All of these are r²SCAN+rVV10's, unless a key names another method. An atom's number is its place in the cell, and a bonded neighbour is any atom within about 1.3 times the sum of the covalent radii, which at a saddle can be a mere contact. Energies count from the surface before the step, with any arriving gas far away. An imaginary wavenumber is from DFT's curvature along a direction that the optimiser's model gave, so its size is a lower limit. Stiff vibrations are the harmonic ones above 1300 cm⁻¹, of the atoms around the reacting bonds alone. A slab's gap and edges are those of the whole thin slab at its k-points, surface states and underside included, so they aren't the material's own. Where a molecule has no bound empty level, its LUMO is a state of its box. The dipole is the whole cell's, and is positive where its positive end is on top.", "in_order": [{"state": "the surface before the step", "is": "a minimum", "lengths_Å": {"Zn97–I115": 2.65, "Sn114–I115": 3.08}, "bonded_neighbours_Å": {"Zn97": "O88 1.95, O79 1.95, O85 1.95, I115 2.65", "Sn114": "O103 1.91, O106 1.94, I116 2.68, I115 3.08, I117 3.14", "I115": "Zn97 2.65, Sn114 3.08"}, "bader_charges_e": {"Zn97": 1.19, "Sn114": 1.92, "I115": -0.51}, "gap_eV": {"r²SCAN+rVV10": 1.67, "HSE06-D3(BJ)": 2.83}, "band_edges_from_the_vacuum_eV": {"r²SCAN+rVV10": {"highest_filled": -6.2, "lowest_empty": -4.53}, "HSE06-D3(BJ)": {"highest_filled": -6.94, "lowest_empty": -4.11}}, "dipole_e_Å": -0.81}, {"state": "the arriving gas", "is": "a molecule of H₂O", "lengths_Å": {"O118–H119": 0.96}, "stiff_vibrations_per_cm": [1642, 3811, 3913], "bonded_neighbours_Å": {"O118": "H119 0.96, H120 0.96", "H119": "O118 0.96"}, "bader_charges_e": {"O118": -1.13, "H119": 0.57}, "homo_lumo_gap_eV": {"r²SCAN+rVV10": 7.22, "HSE06-D3(BJ)": 7.97}}, {"state": "the adsorbed complex", "is": "a minimum off the path, the lowest that was found with the gas whole, which may lie at another site", "energy_eV": -1.37, "lengths_Å": {"O118–H119": 0.98, "O118–Zn95": 2.03, "H120–O103": 1.68}, "stiff_vibrations_per_cm": [1553, 2993, 3488], "bonded_neighbours_Å": {"Zn95": "O81 1.95, O83 1.97, O88 1.97, O118 2.03", "O103": "Sn114 1.93, Zn92 1.94", "O118": "H119 0.98, H120 1.00, Zn95 2.03", "H119": "O118 0.98", "H120": "O118 1.00"}, "bader_charges_e": {"Zn95": 1.31, "O103": -1.23, "O118": -1.26, "H119": 0.63, "H120": 0.65, "sum over the atoms from the gas": 0.02}, "gap_eV": {"r²SCAN+rVV10": 1.69, "HSE06-D3(BJ)": 2.99}, "dipole_e_Å": -0.77, "other_bonds_since_the_reactants": "Zn95–O118 formed, and Zn95–O107 parted"}, {"state": "the path's start", "is": "a minimum", "energy_eV": -1.01, "lengths_Å": {"H119–I115": 2.62, "Sn114–O118": 3.85, "O118–H119": 0.97, "Zn97–I115": 2.78, "Sn114–I115": 4.61}}, {"state": "saddle 1", "is": "a saddle", "energy_eV": -0.41, "lengths_Å": {"H119–I115": 2.67, "Sn114–O118": 2.86, "O118–H119": 0.97, "Zn97–I115": 2.87, "Sn114–I115": 4.55}, "angles_deg": {"O118–H119–I115": 143, "Zn97–I115–H119": 70, "Sn114–I115–H119": 46, "H119–O118–Sn114": 107, "I115–Sn114–O118": 50}, "imaginary_wavenumber_per_cm": 91, "stiff_vibrations_per_cm": [1599, 3398, 3731], "bonded_neighbours_Å": {"Zn97": "O85 1.94, O88 1.96, O79 1.97, I115 2.87", "Sn114": "O103 1.92, O106 1.95, I116 2.66, I117 2.88", "O118": "H119 0.97, H120 0.98", "H119": "O118 0.97"}, "bader_charges_e": {"Zn97": 1.24, "Sn114": 1.93, "I115": -0.51, "O118": -1.22, "H119": 0.56}, "gap_eV": {"r²SCAN+rVV10": 1.68, "HSE06-D3(BJ)": 2.95}, "dipole_e_Å": -0.86}, {"state": "intermediate 1", "is": "a minimum", "energy_eV": -0.59, "lengths_Å": {"H119–I115": 2.48, "Sn114–O118": 2.32, "O118–H119": 0.98, "Zn97–I115": 3.39, "Sn114–I115": 4.6}}, {"state": "intermediate 2", "is": "a minimum", "energy_eV": -0.58, "lengths_Å": {"H119–I115": 2.5, "Sn114–O118": 2.4, "O118–H119": 0.98, "Zn97–I115": 3.49, "Sn114–I115": 4.7}}, {"state": "saddle 2", "is": "a saddle", "energy_eV": 0.61, "lengths_Å": {"H119–I115": 1.63, "Sn114–O118": 2.08, "O118–H119": 2.52, "Zn97–I115": 4.19, "Sn114–I115": 4.66}, "angles_deg": {"O118–H119–I115": 105, "Zn97–I115–H119": 66, "Sn114–I115–H119": 23, "H119–O118–Sn114": 88, "I115–Sn114–O118": 40}, "imaginary_wavenumber_per_cm": 18, "stiff_vibrations_per_cm": [2196, 3781], "bonded_neighbours_Å": {"Zn97": "O85 1.95, O88 1.97, O79 1.97, O118 2.01", "Sn114": "O103 1.92, O106 1.93, O118 2.08, I116 2.68", "I115": "H119 1.63", "O118": "H120 0.96, Zn97 2.01, Sn114 2.08", "H119": "I115 1.63"}, "bader_charges_e": {"Zn97": 1.32, "Sn114": 2.1, "I115": 0.06, "O118": -1.26, "H119": -0.05}, "gap_eV": {"r²SCAN+rVV10": 1.65, "HSE06-D3(BJ)": 2.75}, "dipole_e_Å": -0.84, "other_bonds_since_the_reactants": "Zn100–O107 parted"}, {"state": "intermediate 3", "is": "a minimum", "energy_eV": 0.38, "lengths_Å": {"H119–I115": 1.63, "Sn114–O118": 2.07, "O118–H119": 3.91, "Zn97–I115": 5.1, "Sn114–I115": 4.54}}, {"state": "the path's end", "is": "a minimum", "energy_eV": 0.34, "lengths_Å": {"H119–I115": 1.62, "Sn114–O118": 2.06, "O118–H119": 4.09, "Zn97–I115": 5.09, "Sn114–I115": 4.92}, "stiff_vibrations_per_cm": [2254, 3669], "bonded_neighbours_Å": {"Zn97": "O79 1.94, O85 1.95, O88 1.96, O118 2.01", "Sn114": "O103 1.91, O106 1.93, O118 2.06, I116 2.68", "I115": "H119 1.62", "O118": "H120 0.97, Zn97 2.01, Sn114 2.06", "H119": "I115 1.62"}, "bader_charges_e": {"Zn97": 1.31, "Sn114": 2.13, "I115": 0.08, "O118": -1.27, "H119": -0.06}, "gap_eV": {"r²SCAN+rVV10": 1.66, "HSE06-D3(BJ)": 2.96}, "dipole_e_Å": -0.66}, {"state": "the surface after the step", "is": "a minimum", "lengths_Å": {"Sn114–O118": 2.07}, "stiff_vibrations_per_cm": [3811], "bonded_neighbours_Å": {"Zn97": "O79 1.95, O85 1.95, O88 1.96, O118 2.02", "Sn114": "O103 1.91, O106 1.93, O118 2.07, I116 2.67", "O118": "H120 0.96, Zn97 2.02, Sn114 2.07"}, "bader_charges_e": {"Zn97": 1.31, "Sn114": 2.13, "O118": -1.26}, "gap_eV": {"r²SCAN+rVV10": 1.66, "HSE06-D3(BJ)": 2.96}, "band_edges_from_the_vacuum_eV": {"r²SCAN+rVV10": {"highest_filled": -6.09, "lowest_empty": -4.43}, "HSE06-D3(BJ)": {"highest_filled": -6.98, "lowest_empty": -4.01}}, "dipole_e_Å": -0.75}, {"state": "the leaving gas", "is": "a molecule of HI", "lengths_Å": {"H119–I115": 1.61}, "stiff_vibrations_per_cm": [2320], "bonded_neighbours_Å": {"I115": "H119 1.61", "H119": "I115 1.61"}, "bader_charges_e": {"I115": 0.06, "H119": -0.06}, "homo_lumo_gap_eV": {"r²SCAN+rVV10": 5.61, "HSE06-D3(BJ)": 6.19}}]}, "structures": {"about": "Positions in Å of the reacting groups and the atoms that hold them, with the vacuum along +z. The slab is periodic in its plane, so two bonded atoms may be printed a cell apart. The minima and saddles are r²SCAN+rVV10's."}, "notes_on_the_results": {"doubts": ["By intermediate 3, Sn114–I117 parted too. The equation doesn't show that, and the energies include it.", "Another proposed path, which might be lower, came to nothing in DFT. The path has a hump, at which no saddle was found.", "At saddle 2 none of the step's own bonds is clearly forming or breaking: each is either well beyond a bond's length or little changed by the unstable mode, in which H119 moves most. So it's either a very loose saddle or that of another motion on the way, such as a group's turning. Values that rest on it are this path's, and a better path may lie lower.", "In the adsorbed complex, from which the barrier counts, the gas is bonded to Zn95 and not to the reacting site. It binds there by 1.37 eV in r²SCAN+rVV10, so much of that value may be its release, and not the reaction's own barrier."]}, "run_times": ["search for the lowest product with the learned potential PET-MAD and D3(BJ), 2 runs (119 to 120 atoms): 494 to 656 s each on 16 vCPUs (AMD EPYC).", "first guesses at the step's saddles with the learned potential PET-MAD and D3(BJ), 3 runs (119 to 120 atoms): 304 to 423 s each on 16 vCPUs (AMD EPYC, Intel Xeon).", "relaxations with a learned potential, and not DFT, 4 runs (117 to 120 atoms): 22 to 58 s each on one shared H100.", "checks of the proposed structures with the learned potential PET-MAD and D3(BJ), 4 runs (119 to 120 atoms): 33 to 78 s each on 8 vCPUs (AMD EPYC, Intel Xeon).", "r²SCAN+rVV10 relaxation in our DFT code, with the learned potential PET-MAD choosing the steps, 18 runs (114 to 120 atoms): 28 to 323 s each on 16 vCPUs (AMD EPYC, Intel Xeon).", "r²SCAN+rVV10 single point in our DFT code, with a search for lower electronic states, 37 runs (114 to 120 atoms): 41 to 452 s each on 16 vCPUs (AMD EPYC, AMD EPYC 9755, Intel Xeon, Intel Xeon 6975P-C).", "r²SCAN+rVV10 relaxation of a molecule in our DFT code, with the learned potential PET-MAD choosing the steps, 4 runs (2 to 5 atoms): 12 to 19 s each on 8 vCPUs (AMD EPYC, Intel Xeon).", "r²SCAN+rVV10 single point of a molecule in our DFT code, with a search for lower electronic states, 4 runs (2 to 5 atoms): 14 to 61 s each on 8 vCPUs (AMD EPYC, Intel Xeon).", "relaxations with the learned potential PET-MAD and D3(BJ), 2 runs (117 to 118 atoms): 45 to 90 s each on 16 vCPUs (Intel Xeon).", "search for the step's paths with the learned potential PET-MAD and D3(BJ), 2 runs (120 atoms): 9,823 to 11,914 s each on 16 vCPUs (AMD EPYC).", "searches for saddles and their ends with a learned potential, and not DFT, 4 runs (120 atoms): 39 to 649 s each on one shared H100.", "r²SCAN+rVV10 search for saddles and their ends in our DFT code, with the learned potential PET-MAD choosing the steps, 6 runs (120 atoms): 358 to 19,657 s each on 16 vCPUs (AMD EPYC, Intel Xeon, Intel Xeon 6975P-C).", "rev-vdW-DF2 single point in our DFT code, with a search for lower electronic states, 2 runs (117 to 118 atoms): 66 to 167 s each on 16 vCPUs (Intel Xeon).", "RPBE single point in our DFT code, with a search for lower electronic states, 2 runs (117 to 118 atoms): 77 to 92 s each on 16 vCPUs (Intel Xeon).", "HSE06-D3(BJ) single point in our DFT code, with a search for lower electronic states, 2 runs (117 to 118 atoms): 17 to 18 s each on one H100.", "ωB97M-V single point in our DFT code, with a search for lower electronic states, 2 runs (117 to 118 atoms): 28 to 30 s each on one H100.", "rev-vdW-DF2 single point of a molecule in our DFT code, with a search for lower electronic states, 3 runs (2 to 3 atoms): 11 to 18 s each on 8 vCPUs (AMD EPYC, AMD EPYC 9755).", "RPBE single point of a molecule in our DFT code, with a search for lower electronic states, 3 runs (2 to 3 atoms): 6 to 12 s each on 8 vCPUs (AMD EPYC, Intel Xeon).", "HSE06-D3(BJ) single point of a molecule in our DFT code, with a search for lower electronic states, 3 runs (2 to 3 atoms): 12 to 21 s each on 8 vCPUs (AMD EPYC, Intel Xeon).", "ωB97M-V single point of a molecule in our DFT code, with a search for lower electronic states, 3 runs (2 to 3 atoms): 34 to 64 s each on 8 vCPUs (AMD EPYC, AMD EPYC 9755).", "rev-vdW-DF2 single points on 5 structures in our DFT code, with a search for lower electronic states (120 atoms): 205 s on 16 vCPUs (AMD EPYC).", "RPBE single points on 5 structures in our DFT code, with a search for lower electronic states (120 atoms): 147 s on 16 vCPUs (AMD EPYC).", "HSE06-D3(BJ) single points on 5 structures in our DFT code, with a search for lower electronic states (120 atoms): 104 s on one H100.", "ωB97M-V single points on 5 structures in our DFT code, with a search for lower electronic states (120 atoms): 191 s on one H100.", "r²SCAN+rVV10 force constants by finite differences in our DFT code, 15 runs (117 to 120 atoms): 632 to 1,366 s each on 16 vCPUs (AMD EPYC, Intel Xeon, Intel Xeon 6975P-C).", "r²SCAN+rVV10 force constants by finite differences in our DFT code, 3 runs (2 to 3 atoms): 34 to 42 s each on 8 vCPUs (AMD EPYC, Intel Xeon).", "rev-vdW-DF2 single points on 8 structures in our DFT code, with a search for lower electronic states (120 atoms): 517 s on 16 vCPUs (Intel Xeon 6975P-C).", "RPBE single points on 8 structures in our DFT code, with a search for lower electronic states (120 atoms): 402 s on 16 vCPUs (AMD EPYC 9755).", "HSE06-D3(BJ) single points on 8 structures in our DFT code, with a search for lower electronic states (120 atoms): 138 s on one H100.", "ωB97M-V single points on 8 structures in our DFT code, with a search for lower electronic states (120 atoms): 221 s on one H100."]}